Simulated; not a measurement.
{"formula": "Pd6Te", "space_group": "R-3m", "property": "surface energy and work function", "of": {"face": "(0 1 -1 2)", "termination": "Pd, with Pd at 0.52 Å, Pd at 1.04 Å and Te at 1.53 Å beneath it as cut"}, "method": {"name": "r²SCAN on a slab", "program": "dft", "known_error": "In our r²SCAN tests, work functions were 0.2 eV too low on average and up to 0.7 (37 faces of 16 crystals), and five elements' mean surface energies within 21% of measurement; compounds' are untested."}, "notes": ["The surface stress is rough: in our test on one face of a metal, it went from 0.8 to 1.9 N/m with the mesh and the thickness.", "The cut breaks 51.8 Pd–Pd (2.71 to 3.16 Å) and 12.9 Pd–Te (2.73 to 3.21 Å) bonds per nm², for the two new faces together.", "The slab is bare and stoichiometric. A learned potential (PET-OMat) chose its cut and starting positions, from which r²SCAN relaxed it, with its middle held. A reconstruction may have been missed, and no other thickness was tried.", "The values leave out spin–orbit coupling."], "caution": "Some of these results are doubtful; see the notes after them.", "structure": {"cell": {"a": 4.487, "c": 19.151}, "sites": [["Pd", "6c", 0, 0, 0.1403], ["Pd", "6c", 0, 0, 0.2876], ["Pd", "6c", 0, 0, 0.4327], ["Te", "3a", 0, 0, 0]], "relaxed_in": "r²SCAN", "starting_structure": "a calculated one from the Alexandria database", "slab": {"atoms": 28, "thickness_A": 14.4, "surface_cell": {"a": 4.49, "b": 6.89, "gamma": 90.0}}}, "values": {"surface_energy_J_per_m2": 1.17, "work_function_eV": 4.65, "tensile_surface_stress_averaged_over_directions_N_per_m": 0.5, "outer_atoms_move_out_from_slab_middle_A": {"Pd": -0.21}}, "ground_state": {"method": "r²SCAN", "program": "dft", "energy_above_hull_meV_per_atom": 43, "magnetic_order": "none"}, "notes_on_the_results": {"notes": ["Relaxing forms new Pd–Pd bonds of 2.77 Å in place of severed ones.", "It moves Pd atoms by up to 2.5 Å, so the values are of a face that has rearranged, and may no longer end as it was cut."]}, "run_times": {"this_property": ["The learned potential PET-OMat, first guess at the structure, which DFT may not use (7 atoms): 9 s on 4 vCPUs (AMD EPYC).", "The learned potential PET-OMat, screening and relaxations of candidate slabs, 3 runs (at most 112 atoms): from 71 s (1 face) to 2.8 min (16 faces) on 16 vCPUs, summing to 5.3 min.", "r²SCAN relaxation in a fixed cell (14 atoms, 81 k-points, cell with vacuum, 4 steps): 18 s on 4 vCPUs (AMD EPYC 9R45).", "r²SCAN relaxation in a fixed cell (28 atoms, 45 k-points, cell with vacuum, 4 steps): 30 s on 16 vCPUs (AMD EPYC).", "r²SCAN single point, 4 runs: from 32 s (7 atoms, 1,859 k-points) to 2.0 min (28 atoms, 91 k-points, cell with vacuum) on 4 vCPUs (Intel Xeon), summing to 5.0 min.", "r²SCAN single point (14 atoms, 1,001 k-points): 63 s on 16 vCPUs (AMD EPYC).", "r²SCAN relaxation in a fixed cell, 3 runs (cell with vacuum): from 69 s (28 atoms, 54 k-points, 4 steps) to 5.4 min (56 atoms, 30 k-points, 7 steps) on 16 vCPUs (Intel Xeon), summing to 8.8 min.", "r²SCAN single point, 3 runs (cell with vacuum): from 62 s to 3.2 min (both of those: 28 atoms, 104 k-points) on 16 vCPUs, summing to 6.0 min.", "r²SCAN single point, 2 runs: 3.8 min (7 atoms, 1,872 k-points) and 3.8 min (14 atoms, 1,008 k-points) on 4 vCPUs.", "Together these used 6.6 vCPU-hours.", "These runs were for 5 cuts of its faces together."]}}